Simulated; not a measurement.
{"material": "amorphous Al₃O₃N", "defect": "interstitial F", "method": "These results are calculated by density functional theory, in the hybrid HSE06 unless a key names another functional. The film is modelled by 6 periodic cells, with no surface, which were chosen from 12 for a low energy and a wide gap. First the learned potential PET-MAD-S 1.6 quenched them from the melt at about 60 K/ps, with springs to keep hot anions from pairing. r²SCAN then aged each by keeping whichever of over 100 local disturbances lowered it, and r²SCAN+rVV10 relaxed it to zero stress. Plain r²SCAN then relaxed its atoms once more. Each site is a random hollow of a cell. The film only relaxes about the defect, and isn't melted or annealed with it, so an impurity that was there during growth may be bonded otherwise. The search can move the defect by a bond or more, and to another place at each charge. Our plane-wave PAW DFT code relaxed each charge at fixed volume and spin, first in r²SCAN (500 eV) from distorted starts and from the neighbouring charges' structures, and then in HSE06 (450 eV) from the best of those, at the k-point (¼, ¼, ¼), with Γ too for the band edges. Spin–orbit coupling and zero-point motion are left out. Charged cells have Kumagai and Oba's correction, and vertical levels that of Gake et al., both in our own code, with the film's dielectric constants from perturbation theory in r²SCAN, at Γ in one to three of its cells.", "known_error": "In our tests, mostly on vacancies, H and main-group guests in oxides and nitrides, a site's thermodynamic level in HSE06 moved by 0.05 eV in VASP at the same structures (root mean square), by 0.2 in a cell four times as large, and by 0.2 with 60% more starts, which moved a mean of six sites by 0.1. Most hardly moved, and a few by 1 eV or more. Those starts moved HSE06's vertical levels by 0.4 eV, and formation energies in both HSE06 and r²SCAN by 0.2, apart from two sites in Si₃N₄. Where we compared them, HSE06's gaps of such cells lay from about 1.5 eV under measured ones (SiO₂ and AlN) to about 1 over (Nb₂O₅), so whether a level near an edge is in a real film's gap isn't settled.", "check_against_measurements": "We found no measured level of an identified defect in an amorphous nitride. In HSE06, eleven vertical levels in amorphous oxides were 0.9 eV from measured absorption, photoemission and detrapping energies (root mean square), which misses our bar of 0.6, though an absorption also has the attraction that these leave out. The error in a change was 1.2 eV, against 2.1 for predicting none. HSE06's thermodynamic levels in two silicate glasses failed against redox potentials in melts: under 80% of pairs were in order, and changes were worse than predicting none. A melt compensates each charge and these cells don't, and the errors follow the defect's charge, by about 1 eV for each unit.", "definitions": "A level is the Fermi level at which two relaxed charges are equal in energy, whatever barrier lies between them. A vertical level keeps the atoms of its first charge, and has no attraction between electron and hole. Each method's edges are its own highest filled and lowest empty levels of the same cell with nothing added. They can be tail states, and they and the film's own traps can lie on the miscoordinated atoms that a fast quench leaves. U is the level at which a charge gains an electron less that at which it loses one. It is given only at sites where every carrier is on or beside the defect, so its mean needn't be the difference of the mean levels. A carrier counts as spread if under about half of it lies in a sphere of 15 atoms' volume. So small a cell can't hold a shallow, hydrogen-like state. A state with no unpaired electron is spin-restricted. Each method has its own state of each charge, which is the lowest that it found, except that one with a spread carrier has to be 0.7 eV lower to count, and one with a carrier trapped elsewhere 0.5 eV. Charges that weren't tried can be lower, as the film itself can trap further carriers. A bond is any contact within 0.45 Å of the covalent radii's sum that no third atom bridges at over 80°. Formation energies have the Fermi level at the method's own valence edge, and exchange atoms with F₂ molecules. They leave out what the glass itself gained, where undoing the defect shows a gain. An atom's spin or share is that in its Voronoi cell.", "charges_tried": ["0", "−1"], "site": "5 of 6", "place_angstrom": [10.26, 5.25, 8.4], "the_host_cells_atoms_by_number_of_bonds_in_r2scan": {"Al": {"4": 36, "5": 11, "6": 1}, "N": {"3": 1, "4": 15}, "O": {"2": 4, "3": 42, "4": 2}}, "structure_before_relaxing_made_from_the_r2scan_host": {"lattice_angstrom": [[10.747, 0.063, -0.013], [0.063, 10.607, -0.083], [-0.013, -0.084, 10.771]], "positions_angstrom": {"Al1": [4.97, 9.15, 8.51], "Al2": [7.06, 2.81, 0.68], "Al3": [4.66, 8.44, 1.82], "Al4": [0.0, 4.82, 3.97], "Al5": [1.04, 0.52, 3.96], "Al6": [10.38, 3.43, 6.96], "Al7": [1.44, 8.41, 1.84], "Al8": [4.09, 1.99, 5.47], "Al9": [0.85, 1.63, 9.69], "Al10": [5.42, 4.84, 6.06], "Al11": [10.29, 10.41, 0.1], "Al12": [6.52, 3.32, 3.67], "Al13": [8.09, 8.86, 5.52], "Al14": [4.03, 7.39, 6.82], "Al15": [5.73, 10.06, 4.16], "Al16": [8.5, 2.11, 8.92], "Al17": [7.48, 10.3, 1.66], "Al18": [2.21, 3.86, 5.64], "Al19": [1.38, 2.98, 1.75], "Al20": [2.85, 3.93, 10.62], "Al21": [6.45, 6.98, 9.17], "Al22": [5.55, 5.58, 1.44], "Al23": [3.93, 1.57, 8.52], "Al24": [3.11, 9.58, 5.5], "Al25": [1.36, 7.62, 8.22], "Al26": [2.93, 4.55, 7.99], "Al27": [8.13, 5.8, 4.82], "Al28": [8.09, 5.38, 10.43], "Al29": [6.74, 0.98, 6.61], "Al30": [8.04, 4.92, 7.69], "Al31": [2.77, 5.56, 2.85], "Al32": [5.24, 0.34, 0.28], "Al33": [8.39, 7.1, 2.32], "Al34": [9.85, 7.68, 10.35], "Al35": [8.19, 9.63, 8.49], "Al36": [1.31, 1.1, 6.67], "Al37": [2.24, 10.04, 9.14], "Al38": [3.59, 6.93, 9.96], "Al39": [9.07, 2.25, 4.69], "Al40": [5.78, 6.73, 4.04], "Al41": [5.72, 4.04, 9.25], "Al42": [9.47, 7.08, 7.56], "Al43": [1.74, 6.68, 5.58], "Al44": [10.71, 9.27, 6.23], "Al45": [2.51, 0.35, 1.35], "Al46": [9.08, 4.17, 2.27], "Al47": [4.35, 2.81, 2.24], "Al48": [9.7, 10.02, 3.06], "N49": [9.24, 5.75, 3.33], "N50": [5.91, 3.66, 1.81], "N51": [2.95, 3.99, 1.75], "N52": [4.0, 3.32, 9.25], "N53": [6.61, 4.83, 4.68], "N54": [4.24, -0.02, 9.52], "N55": [9.12, 3.63, 8.21], "N56": [8.16, 6.39, 8.83], "N57": [1.42, 10.25, 5.49], "N58": [4.75, 7.25, 8.58], "N59": [3.85, 3.96, 6.37], "N60": [9.0, 8.8, 7.11], "N61": [6.22, 5.45, 10.39], "N62": [1.72, 5.2, 4.48], "N63": [1.32, 0.25, -0.03], "N64": [2.1, 1.23, 8.31], "O65": [7.52, 2.08, 5.53], "O66": [9.13, 9.28, 9.92], "O67": [1.01, 9.34, 7.9], "O68": [10.09, 1.07, 3.94], "O69": [2.93, 7.86, 5.21], "O70": [4.04, 9.2, 6.99], "O71": [0.74, 9.66, 2.88], "O72": [10.42, 1.7, 6.7], "O73": [3.06, 9.29, 1.68], "O74": [5.86, 9.45, 1.0], "O75": [5.13, 6.57, 5.79], "O76": [7.7, 0.71, 8.09], "O77": [1.78, 1.45, 2.58], "O78": [8.43, 8.83, 2.4], "O79": [6.71, 9.99, 5.69], "O80": [4.35, 7.02, 0.79], "O81": [6.93, 2.8, 9.66], "O82": [8.91, 5.81, 6.4], "O83": [6.84, 1.05, 0.6], "O84": [5.02, 1.48, 6.99], "O85": [0.05, 3.76, 2.51], "O86": [1.3, 4.02, 7.21], "O87": [2.51, 6.42, 7.27], "O88": [9.2, 0.27, 1.57], "O89": [2.66, 5.43, 9.67], "O90": [10.09, 3.72, 5.17], "O91": [0.35, 7.38, 6.38], "O92": [10.68, 6.99, 8.93], "O93": [6.71, 6.59, 2.32], "O94": [8.23, 2.95, 3.2], "O95": [8.49, 3.98, 0.65], "O96": [4.47, 5.87, 3.07], "O97": [2.22, 2.11, 5.33], "O98": [6.73, 0.32, 3.23], "O99": [5.18, 8.48, 3.53], "O100": [2.46, 8.22, 9.53], "O101": [0.21, 8.56, 0.61], "O102": [9.58, 9.32, 4.72], "O103": [4.84, 2.6, 3.97], "O104": [6.29, 4.57, 7.62], "O105": [1.75, 6.79, 2.25], "O106": [9.85, 1.3, 9.79], "O107": [1.32, 3.09, -0.06], "O108": [6.67, 8.85, 8.88], "O109": [7.43, 7.43, 4.73], "O110": [4.07, 1.28, 1.29], "O111": [8.97, 6.67, 0.65], "O112": [4.11, 0.18, 4.8], "F113": [10.26, 5.25, 8.4]}}, "gap_in_hse06_ev": 4.52, "gap_in_r2scan_ev": 3.7, "levels": [{"charges": "0/−1", "above_valence_edge_in_hse06_ev": 1.53, "below_conduction_edge_in_hse06_ev": 3.0, "above_valence_edge_in_r2scan_ev": 0.97, "notes_on_hse06": ["Here the spin changes on the atoms beside the F, and hardly on the F itself."]}], "vertical_levels": [{"from_charge": "0", "to_charge": "−1", "above_valence_edge_in_hse06_ev": 2.93, "below_conduction_edge_in_hse06_ev": 1.59}, {"from_charge": "−1", "to_charge": "0", "above_valence_edge_in_hse06_ev": 0.27, "below_conduction_edge_in_hse06_ev": 4.25}], "states_in_hse06": [{"charge": "0", "unpaired_electrons": 1, "carriers": "on or beside the defect", "lowest_of_the_charges_tried_at_fermi_levels": "below 1.53 eV", "formation_energy_in_hse06_ev": -2.0, "formation_energy_in_r2scan_ev": -2.26, "bonds_of_the_added_F": "Al at 1.81, Al at 1.86 Å", "atoms_with_most_spin": [{"atom": "N55", "spin": 0.83, "from_the_added_atom_angstrom": 2.4, "bonds": "Al at 1.80, Al at 1.86, Al at 1.86 Å"}], "unpaired_electrons_tried_in_either_method": [1], "starts": {"HSE06": 1, "r²SCAN": 20}, "largest_force_ev_per_angstrom": 0.012, "relaxed_positions_of_atoms_that_moved_over_0.15_angstrom": {"Al16": [8.37, 1.98, 8.92], "Al30": [7.87, 4.95, 7.55], "Al39": [9.17, 2.24, 4.8], "N55": [8.75, 3.39, 7.77], "O86": [1.33, 4.14, 7.07], "O104": [6.15, 4.66, 7.64], "O107": [1.45, 2.97, 0.09], "F113": [10.87, 3.31, 8.85]}}, {"charge": "−1", "unpaired_electrons": 0, "lowest_of_the_charges_tried_at_fermi_levels": "above 1.53 eV", "formation_energy_in_hse06_ev": -0.47, "formation_energy_in_r2scan_ev": -1.29, "correction_included_in_hse06_ev": 0.1, "bonds_of_the_added_F": "Al at 1.75, Al at 1.88 Å", "unpaired_electrons_tried_in_either_method": [0], "starts": {"HSE06": 1, "r²SCAN": 11}, "largest_force_ev_per_angstrom": 0.022, "relaxed_positions_of_atoms_that_moved_over_0.15_angstrom": {"Al6": [10.42, 3.45, 7.11], "Al12": [6.65, 3.18, 3.83], "Al19": [1.48, 2.99, 1.88], "Al39": [9.21, 2.25, 4.84], "N55": [8.81, 3.48, 7.89], "O72": [10.42, 1.74, 6.55], "O86": [1.32, 4.19, 7.05], "O104": [6.17, 4.7, 7.67], "O107": [1.5, 2.91, 0.13], "F113": [11.09, 3.26, 8.86]}}]}